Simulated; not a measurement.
{"formula": "Sr3Rh2Pd2Sb4", "space_group": "P-3m1", "property": "optical response and colour of a metal", "method": {"name": "r²SCAN+rVV10", "program": "dft", "known_error": "In our tests on 21 metals, its reflectance near 633 nm missed the measured one by 4 percentage points in the median, but by 19 to 28 in copper, TiN and AuAl₂, and in an earlier test by 38 in VN."}, "notes": ["The spectrum is that of independent particles, without local fields or spin–orbit coupling. The free electrons' damping isn't calculated, but taken as 0.1 eV. The transitions between bands are smeared by 0.1 eV, and their lifetimes, which would smooth peaks and dips, are left out.", "A reflectance is a flat surface's at normal incidence, and the colour is that of its mirror reflection in daylight. They and ε are means over polarisations. The film is free-standing and has that mean ε, and the sunlight is AM1.5G. The sphere is far smaller than the wavelength, and a value for a range is a mean over photon energy.", "The lowest plasmon is taken as the first energy at which ε₁ rises through zero with an ε₂ under 2, or under 5 if that zero is sharp. The strongest peak of energy loss can lie far higher. Over 8 eV ε₁ often grazes zero, so the plasmon can be many eV wide, and another zero could have counted. Its energy hasn't been tested against measurement."], "structure": {"cell": {"a": 4.451, "c": 16.618}, "sites": [["Sr", "1a", 0, 0, 0], ["Sr", "2c", 0, 0, 0.2744], ["Rh", "2d", "1/3", "2/3", 0.4398], ["Pd", "2d", "1/3", "2/3", 0.8588], ["Sb", "2d", "1/3", "2/3", 0.1381], ["Sb", "2d", "1/3", "2/3", 0.5926]], "relaxed_in": "r²SCAN+rVV10", "starting_structure": "a calculated one from the Alexandria database"}, "values": {"unscreened_plasma_energy_of_free_electrons_eV": 4.21, "least_unscreened_plasma_energy_over_polarisations_eV": 0.41, "polarisation_of_plasmon_and_onset": "across c", "lowest_plasmon_eV": 12.95, "interband_onset_eV": null, "reflectance_percent": {"450 nm": 43, "550 nm": 48, "633 nm": 50, "650 nm": 49}, "permittivity_at_633_nm": {"ε1": -1.8, "ε2": 12}, "interband_ε2": {"0.5 eV": 14, "0.75 eV": 29, "1 eV": 25, "1.25 eV": 9.8, "1.5 eV": 6.9, "2 eV": 11, "3 eV": 5.6, "5 eV": 5.9}, "plasmonic_quality_−ε1/ε2_at_633_nm": 0.15, "colour_CIELAB": {"L*": 75, "a*": 0, "b*": 6, "C*": 6}, "sunlight_absorbed_by_an_opaque_piece_percent": 48, "daylight_through_a_10_nm_film_percent": 45, "width_of_hyperbolic_range_eV": 0.22, "absorption_of_a_small_sphere_in_water_um2_per_um3": {"400 to 700 nm": 28, "700 to 1350 nm": 8.3}, "mean_interband_ε2_from_800_to_2500_nm": 18}, "ground_state": {"method": "r²SCAN+rVV10", "program": "dft", "energy_above_hull_meV_per_atom": 82, "magnetic_order": "none"}, "notes_on_the_results": {"notes": ["The free electrons' plasma energy is 4.21 eV (5.2 across c and 0.4 along c). The plasmon is given for light polarised across c, where the crystal conducts best. That polarisation's ε₁ first rises through zero at 1.71 eV, but with an ε₂ of 13 that is too damped to count as a plasmon. The lowest zero that is sharp, or has little loss, is the plasmon at 12.95 eV.", "Up to 8 eV, the mean ε₂ of the transitions between bands has local peaks of 31 at 0.8 eV, 13 at 1.8 eV and 6.7 at 4.5 eV. For light polarised across c, the ε₂ of the transitions between bands is already over 1 at 0.3 eV, the lowest energy that is looked at, so no onset is given. A clear window, in which it stays under 1 just above the plasmon, is looked for only where the plasmon lies under 5 eV.", "At 633 nm, by axis, ε is −6.5 + 14i across c and 7.6 + 7.5i along c. Depending on the polarisation, it reflects 59% across c and 32% along c, a contrast of 27 points.", "Between 0.5 and 5 eV, a small sphere of it in water absorbs with its most prominent peak at 3.00 eV, where its cross-section for each volume is 52 μm² per μm³ and ε is −1.9 + 4.3i for the polarisation that absorbs most. The sphere's plasmon needs ε₁ near −3.5 and a small ε₂.", "From 0.42 eV to 0.64 eV the crystal is hyperbolic: ε₁ is negative for one polarisation and positive for another, and in both larger in size than ε₂. The loss matters least at 0.56 eV, where ε is −51 + 31i across c and 20 + 13i along c. Its lower end is set by the positive ε₁, and just beyond it ε is 16 + 16i along c. Its upper end is set by the negative ε₁, and just beyond it ε is −29 + 31i across c."]}, "run_times": {"this_property": ["r²SCAN+rVV10 single point with independent-particle optics (11 atoms, 300 k-points, 196 bands, k·p interpolation between the k-points): 67 s on 16 vCPUs (Intel Xeon)."]}}